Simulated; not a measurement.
{"formula": "NiMnSe2", "space_group": "P4/mmm", "property": "optical response and colour of a metal", "method": {"name": "r²SCAN+rVV10", "program": "dft", "known_error": "In our tests on 21 metals, its reflectance near 633 nm missed the measured one by 4 percentage points in the median, but by 19 to 28 in copper, TiN and AuAl₂, and in an earlier test by 38 in VN."}, "notes": ["The spectrum is that of independent particles, without local fields or spin–orbit coupling. The free electrons' damping isn't calculated, but taken as 0.1 eV. The transitions between bands are smeared by 0.1 eV, and their lifetimes, which would smooth peaks and dips, are left out.", "A reflectance is a flat surface's at normal incidence, and the colour is that of its mirror reflection in daylight. They and ε are means over polarisations. The film is free-standing and has that mean ε, and the sunlight is AM1.5G. The sphere is far smaller than the wavelength, and a value for a range is a mean over photon energy. The dip is the lowest clear local minimum from 390 to 750 nm, and its place is only rough.", "These are the figures of the magnetic order that is given, and can change much with that order. The plasma energy and colour can be far off if the moments are false. Its magnetic order, with its orbitals, has less symmetry than the structure, and so adds to any difference between polarisations. Domains, or warmth, would average that part out.", "The remaining notes are on the crystal's structure and ground state.", "Without a U, r²SCAN+rVV10 can turn an insulating sulfide or selenide with moments into a metal, as r²SCAN did GaV₄S₈ in our tests, though most such metals had no gap in HSE06 either.", "r²SCAN+rVV10 can give a metal moments that are too large, or that the real one lacks, and can choose the wrong order."], "caution": "Some of these results are doubtful; see the notes after them.", "structure": {"cell": {"a": 3.696, "c": 5.229}, "sites": [["Ni", "1a", 0, 0, 0], ["Mn", "1d", 0.5, 0.5, 0.5], ["Se", "1b", 0, 0, 0.5], ["Se", "1c", 0.5, 0.5, 0]], "relaxed_in": "r²SCAN+rVV10", "starting_structure": "a calculated one from the Alexandria database"}, "values": {"unscreened_plasma_energy_of_free_electrons_eV": null, "polarisation_of_plasmon_and_onset": "none, as they are those of the mean ε", "lowest_plasmon_eV": null, "interband_onset_eV": null, "reflectance_percent": {"450 nm": 33, "550 nm": 43, "633 nm": 45, "650 nm": 44}, "permittivity_at_633_nm": {"ε1": 11, "ε2": 16}, "dip_in_reflectance": {"wavelength_nm": 410, "reflectance_percent": 31}, "interband_ε2": {"0.5 eV": 0.41, "0.75 eV": 5.1, "1 eV": 9.7, "1.25 eV": 8.7, "1.5 eV": 9.0, "2 eV": 16, "3 eV": 7.4, "5 eV": 7.7}, "colour_CIELAB": {"L*": 71, "a*": 0, "b*": 11, "C*": 11}, "sunlight_absorbed_by_an_opaque_piece_percent": 60, "daylight_through_a_10_nm_film_percent": 32, "width_of_hyperbolic_range_eV": null, "absorption_of_a_small_sphere_in_water_um2_per_um3": {"400 to 700 nm": 13, "700 to 1350 nm": 3.0}, "mean_interband_ε2_from_800_to_2500_nm": 7.0}, "ground_state": {"method": "r²SCAN+rVV10", "program": "dft", "energy_above_hull_meV_per_atom": 92, "magnetic_order": "antiferromagnetic"}, "notes_on_the_results": {"notes": ["In this method it is a semimetal, whose few free carriers depend on how the Fermi level is smeared. Their plasma energy comes out about 1.3 eV (1.2 across c and 1.3 along c), which is too rough to count as a value, and the plasmon gets none either.", "Up to 8 eV, the mean ε₂ of the transitions between bands has local peaks of 16 at 2.0 eV and 12 at 3.6 eV. It is already over 1 at 0.3 eV, the lowest energy that is looked at, so no onset is given. But it falls under 1 higher up. Counting only energies below 5 eV, it stays there longest from 0.34 eV, and that stretch ends at 0.59 eV.", "At 633 nm, depending on the polarisation, the reflectance runs from 42 to 48%, a contrast of 6 points.", "Between 0.5 and 5 eV, a small sphere of it in water absorbs with its most prominent peak at 2.51 eV, where its cross-section for each volume is 16 μm² per μm³ and ε is 2.9 + 9.4i for the polarisation that absorbs most. By 5 eV that cross-section has risen further, to 41. The sphere's plasmon needs ε₁ near −3.5 and a small ε₂.", "From 5.93 eV to 6.69 eV, ε₁ is negative for one polarisation and positive for another. But to count as hyperbolic it has to be larger in size than ε₂ in both, and no such range is 0.05 eV wide. Within that stretch it comes nearest at 6.41 eV, where ε is 0.05 + 7.5i across c and 0.30 + 7.3i along c.", "The order of its spins splits polarisations that the structure makes alike, so its contrast between polarisations and any hyperbolic range may owe something to that order, and aren't given as values.", "The remaining notes are on the crystal's structure and ground state.", "The crystal's relaxation moved far from the starting structure.", "The crystal's relaxation began in space group P4mm with 4 atoms in the primitive cell, and ended within 0.03 Å of the higher symmetry of space group P4/mmm.", "The crystal's strongest bonds, judged by their lengths, formed layers before its relaxation, and now form a three-dimensional network.", "Another structure of this formula, one from the Materials Project in space group P-3m1, lies 87 meV per atom below the crystal.", "In its magnetic order, a distortion strains the crystal by up to 0.7%, which is averaged out in the structure that is given."]}, "run_times": {"this_property": ["r²SCAN+rVV10 single point with independent-particle optics (8 atoms, 616 k-points, 308-point k-mesh for the optics, 129 bands, k·p interpolation between the k-points, spin-polarised): 90 s on 16 vCPUs (AMD EPYC)."]}}